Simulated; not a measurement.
{"formula": "Ba2B6O9(OH)4", "space_group": "P2_1", "property": "band gap", "method": {"name": "HSE06, without phonons or spin–orbit coupling, but for the values that name the coupling", "program": "dft"}, "values": {"band_gap_eV": 7.23, "gap_type": "direct", "valence_top_at": "Γ", "conduction_bottom_at": "Γ", "least_direct_gap_eV": 7.23, "band_gap_with_spin_orbit_eV": 7.23}, "structure": {"cell": {"a": 6.837, "b": 8.721, "c": 8.474, "beta": 100.68}, "sites": [["Ba", "2a", 0.1952, 0, 0.2822], ["Ba", "2a", 0.2458, 0.1397, 0.7638], ["H", "2a", 0.184, 0.8017, 0.6051], ["H", "2a", 0.3228, 0.5477, 0.7381], ["H", "2a", 0.3789, 0.8387, 0.0062], ["H", "2a", 0.4416, 0.2692, 0.2095], ["B", "2a", 0.0721, 0.3544, 0.0574], ["B", "2a", 0.0955, 0.3638, 0.3667], ["B", "2a", 0.1403, 0.6344, 0.0527], ["B", "2a", 0.355, 0.5699, 0.4089], ["B", "2a", 0.367, 0.463, 0.9636], ["B", "2a", 0.4577, 0.2935, 0.4526], ["O", "2a", 0.0083, 0.5158, 0.0344], ["O", "2a", 0.0375, 0.2944, 0.2075], ["O", "2a", 0.063, 0.7747, 0.0794], ["O", "2a", 0.0823, 0.8736, 0.5573], ["O", "2a", 0.162, 0.5273, 0.3614], ["O", "2a", 0.2507, 0.2705, 0.4657], ["O", "2a", 0.2669, 0.465, 0.7924], ["O", "2a", 0.2802, 0.337, 0.039], ["O", "2a", 0.3351, 0.6137, 0.0411], ["O", "2a", 0.4087, 0.7232, 0.4078], ["O", "2a", 0.4171, 0.9459, 0.0173], ["O", "2a", 0.4879, 0.721, 0.6908], ["O", "2a", 0.4973, 0.962, 0.5481]], "relaxed_in": "r²SCAN", "starting_structure": "a measured one from the Crystallography Open Database"}, "ground_state": {"method": "r²SCAN", "program": "dft", "energy_above_hull_meV_per_atom": 0, "band_gap_eV": 6.06, "magnetic_order": "none"}, "notes_on_the_results": {"notes": ["Spin–orbit coupling doesn't change the gap in r²SCAN on this structure, and so is taken not to change HSE06's."], "on_the_method": {"known_error": "In our tests on 19 crystals other than halides to which it gave over 6 eV, HSE06 missed the measured gap, mostly an edge of absorption, by 0.65 eV on average, and was usually too narrow."}}, "run_times": {"this_property": ["HSE06 single point with band energies (50 atoms, 12 k-points, bands at 7 k-points): 56 s on 16 vCPUs (AMD EPYC).", "r²SCAN+SOC single point with band energies (50 atoms, 24 k-points, with a search for the band edges over many further k-points): 3.6 min on 16 vCPUs (Intel Xeon).", "Together these used 72 vCPU-minutes.", "Of these, the runs added for a study of the band edges with spin–orbit coupling (methods run: r²SCAN+SOC) used 57 vCPU-minutes.", "A calculation may also rest on runs that weren't added for it."]}}